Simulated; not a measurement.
{"formula": "C11H8Cl2CuN2O", "space_group": "P-1", "property": "Bader charges", "method": {"name": "r²SCAN+rVV10, with Bader's analysis of the density", "program": "our DFT code", "known_error": "In our tests on over 100 crystals, our DFT code's and VASP's mean charges of an element differed by 0.01 e in the median, and by about 0.3 e at most, in perchlorates, where our DFT code's match a calculation with all the electrons."}, "notes": ["Sites are numbered by element in the order of the structure's list, and are given only where an element's atoms differ by 0.05 e or more.", "A Bader charge is not an oxidation state: in a salt it's usually smaller, and in an alloy it also counts how the atoms share the space.", "Our own script averages the atoms' charges, and gives any maximum of the density on a bond between two like atoms of a non-metal or metalloid to those atoms.", "The remaining notes are on the crystal's structure and ground state.", "r²SCAN binds monovalent Cu in halides too weakly against divalent Cu and the metal, by 0.3 to 0.5 eV for each Cu atom in our tests against measurement. So it makes the real CuCl, CuBr and CuI unstable, and halides with less Cu too stable.", "Without a U, the gap in r²SCAN+rVV10 of a compound with moments on an open d shell can be several times too narrow.", "r²SCAN+rVV10 can choose the wrong magnetic order, or give one to a crystal that really has none."], "caution": "The crystal's structure or ground state is in some doubt; see the notes after the results.", "structure": {"cell": {"a": 7.202, "b": 8.453, "c": 9.869, "alpha": 86.02, "beta": 70.46, "gamma": 75.18}, "sites": [["N", "2i", 0.0375, 0.2493, 0.148], ["N", "2i", 0.2283, 0.9642, 0.259], ["H", "2i", 0.0193, 0.4602, 0.6165], ["H", "2i", 0.132, 0.7449, 0.9835], ["H", "2i", 0.2237, 0.731, 0.2156], ["H", "2i", 0.2829, 0.6131, 0.4381], ["H", "2i", 0.289, 0.0939, 0.5514], ["H", "2i", 0.3054, 0.3249, 0.7073], ["H", "2i", 0.3215, 0.8001, 0.6122], ["H", "2i", 0.3676, 0.4754, 0.8921], ["Cu", "2i", 0.2274, 0.0343, 0.0604], ["C", "2i", 0.0496, 0.5179, 0.6986], ["C", "2i", 0.0687, 0.3272, 0.2497], ["C", "2i", 0.1145, 0.6781, 0.9012], ["C", "2i", 0.2102, 0.4444, 0.7477], ["C", "2i", 0.2167, 0.2444, 0.3245], ["C", "2i", 0.2444, 0.5269, 0.85], ["C", "2i", 0.2466, 0.0643, 0.3509], ["C", "2i", 0.2395, 0.8069, 0.2929], ["C", "2i", 0.2786, 0.0085, 0.4792], ["C", "2i", 0.2725, 0.7423, 0.4183], ["C", "2i", 0.2936, 0.8449, 0.5133], ["O", "2i", 0.2817, 0.3261, 0.3866], ["Cl", "2i", 0.1752, 0.0712, 0.8451], ["Cl", "2i", 0.4818, 0.8023, 0.9702]], "relaxed_in": "r²SCAN+rVV10", "starting_structure": "a measured one from the Crystallography Open Database"}, "values": {"mean_charges_e": {"N": -1.31, "H": 0.11, "Cu": 1.06, "C": 0.28, "O": -1.17, "Cl": -0.63}, "charges_of_unlike_sites_e": {"C1": -0.02, "C2": 0.51, "C3": 0.54, "C4": -0.01, "C5": 1.06, "C6": -0.01, "C7": 0.53, "C8": 0.54, "C9": 0.0, "C10": -0.03, "C11": -0.02}, "mean_basin_volumes_Å3": {"N": 12.1, "H": 5.9, "Cu": 10.7, "C": 10.0, "O": 18.6, "Cl": 29.0}}, "ground_state": {"method": "r²SCAN+rVV10", "program": "our DFT code", "energy_above_hull_meV_per_atom": 278, "magnetic_order": "ferromagnetic", "kind_of_order_is_decided_in_this_method": false}, "notes_on_the_results": {"notes": ["The remaining notes are on the crystal's structure and ground state.", "Its volume ends 5% smaller than in the measured structure from which it began. The calculation leaves out thermal and zero-point expansion.", "The magnetic order is undecided, since the lowest states are too close to rank with confidence.", "The gap depends on the order: in r²SCAN+rVV10 and on the same k-points, another state, with opposed spins and no net moment, has a gap that is 0.08 eV wider."]}, "run_times": {"this_property": ["Our DFT code, r²SCAN+rVV10 single point with Bader charges (50 atoms, 96 k-points, spin-polarised): 1.7 min on 16 vCPUs (AMD EPYC)."]}}